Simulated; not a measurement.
{"material": "amorphous Si₀.₉Y₀.₁O₁.₆₇N₀.₁₉ on 3C-SiC", "family": "amorphous insulators on silicon, germanium and other cubic channels", "design": {"channel": "3C-SiC", "host": "Si", "guest": "Y", "share": 0.1, "nitrogen": 0.1}, "what": "one cell of amorphous Si₀.₉Y₀.₁O₁.₆₇N₀.₁₉", "formula": "Y4N8O66Si36", "method": "Quenched from the melt with the learned potential PET-MAD, which also gave the vibrations, and relaxed with its cell in r²SCAN (our DFT code). The gap with vibrations is from one snapshot, so its difference from the gap at rest is noisy. A gap is at Γ. It passes over one filled level for every 20 anions, and up to as many empty ones that are spread over fewer than ten atoms. The optical permittivity is from r²SCAN in VASP.", "check_against_measurements": {"summary": "This method failed its check, against internal photoemission from one group on 12 channels and photoemission from seven groups on silicon. Between channels, a change in the insulator's conduction edge over the channel's valence edge was 0.68 eV off (root mean square), where 0.5 was allowed and predicting no change gives 0.70. A change of insulator was 0.69 eV off for electrons, against 0.64, and 0.87 for holes, against 0.92. Without silica, both were about twice as far off as predicting no change. Against internal photoemission, the conduction edges of insulators other than silica lay 0.5 eV too low on silicon, on average, and 0.5 eV too high on germanium. Barriers for holes were 0.7 eV too high on average, and Al₂O₃'s and HfO₂'s on silicon 0.9 to 2.3 eV too high. Nine of the alloy channels weren't compared, SiGe among them. The channel's gap, which the barrier for electrons subtracts, is unchecked, as are the density, the permittivity and the bonds.", "properties": {}}, "caveats": ["By our own rule, a cell is partly crystallised if its cations' strongest Bragg peak is over half a perfect crystal's. Glassy ones have 0.15 to 0.4 of it, and some lie between.", "The hybrid's gaps of these glasses can miss those of real films by about 2 eV either way. Silica's is 9.9 eV against a measured 8.9 (Afanas'ev and Stesmans, 2000)."], "quench_ps": 13.8, "partly_crystallised": false, "density_g_cm3": 2.617, "optical_permittivity_zz": 2.471, "gap_ev": {"r2scan": 5.069, "hse06": 6.109, "dielectric_dependent_pbe0": 8.355, "dielectric_dependent_pbe0_with_vibrations": 8.0}, "cations": {"Si": {"anions_around": 4.028, "median_bond_angstrom": 1.632}, "Y": {"anions_around": 6.0, "median_bond_angstrom": 2.394}}, "largest_force_left_ev_angstrom": 0.053, "structure_from_learned_potential": {"lattice_angstrom": [[11.727, 0.0, 0.0], [0.0, 11.727, 0.0], [0.0, 0.0, 11.727]], "sites_fractional": [["Y", 0.571, 0.8925, 0.2851], ["Si", 0.5615, 0.7527, 0.9829], ["Si", 0.6931, 0.1467, 0.8198], ["Si", 0.0515, 0.4044, 0.2613], ["Si", 0.5195, 0.1092, 0.4843], ["O", 0.4565, 0.1285, 0.607], ["O", 0.9826, 0.5015, 0.3303], ["O", 0.2891, 0.7685, 0.9644], ["Si", 0.0671, 0.364, 0.792], ["O", 0.3065, 0.4808, 0.9694], ["O", 0.8892, 0.9015, 0.9921], ["O", 0.6908, 0.0186, 0.0905], ["Si", 0.6296, 0.5372, 0.1305], ["O", 0.7192, 0.8718, 0.7192], ["O", 0.3019, 0.6965, 0.1762], ["O", 0.1733, 0.4546, 0.2284], ["O", 0.3977, 0.7538, 0.6694], ["O", 0.2069, 0.7687, 0.3713], ["O", 0.2682, 0.2502, 0.2908], ["Si", 0.0126, 0.9222, 0.9196], ["O", 0.2078, 0.8201, 0.7582], ["Si", 0.9371, 0.2725, 0.4386], ["Si", 0.6941, 0.6148, 0.352], ["Si", 0.7588, 0.1029, 0.1789], ["O", 0.7446, 0.2289, 0.1299], ["O", 0.0927, 0.0059, 0.8419], ["Y", 0.3819, 0.3313, 0.6733], ["N", 0.0419, 0.8787, 0.2357], ["O", 0.7233, 0.5489, 0.2296], ["Si", 0.952, 0.4285, 0.0198], ["O", 0.8762, 0.8178, 0.5787], ["Si", 0.2652, 0.5148, 0.8448], ["Si", 0.8589, 0.129, 0.6268], ["O", 0.3733, 0.6084, 0.3648], ["O", 0.3949, 0.1952, 0.7976], ["O", 0.5406, 0.3951, 0.6165], ["N", 0.582, 0.0511, 0.7938], ["Si", 0.7611, 0.909, 0.0427], ["O", 0.3094, 0.3213, 0.5094], ["Si", 0.3256, 0.7308, 0.315], ["O", 0.9684, 0.5698, 0.5572], ["Si", 0.9002, 0.9197, 0.4898], ["O", 0.6377, 0.734, 0.3262], ["Si", 0.4491, 0.084, 0.7414], ["Si", 0.8424, 0.8033, 0.7109], ["N", 0.4806, 0.8194, 0.0795], ["O", 0.83, 0.6759, 0.7599], ["O", 0.6923, 0.0708, 0.2982], ["N", 0.0489, 0.9209, 0.4723], ["Si", 0.9443, 0.5959, 0.4226], ["Si", 0.163, 0.9982, 0.5236], ["O", 0.8837, 0.0445, 0.1943], ["O", 0.2665, 0.9103, 0.5581], ["O", 0.4206, 0.3982, 0.3269], ["O", 0.1744, 0.6182, 0.8451], ["O", 0.7604, 0.1915, 0.7049], ["Si", 0.1303, 0.9669, 0.1535], ["O", 0.545, 0.9829, 0.4455], ["O", 0.0688, 0.7894, 0.937], ["O", 0.378, 0.9655, 0.7469], ["O", 0.2582, 0.9118, 0.1375], ["O", 0.069, 0.9842, 0.0353], ["O", 0.8327, 0.2116, 0.3698], ["N", 0.6765, 0.8425, 0.9434], ["O", 0.6654, 0.2448, 0.9127], ["O", 0.8382, 0.3621, 0.9757], ["O", 0.7956, 0.8405, 0.1622], ["O", 0.1482, 0.0739, 0.6372], ["Si", 0.72, 0.3126, 0.0211], ["Si", 0.8986, 0.9096, 0.235], ["Si", 0.0672, 0.0957, 0.7443], ["N", 0.8165, 0.0379, 0.5198], ["O", 0.9637, 0.4137, 0.7122], ["O", 0.3776, 0.5436, 0.7624], ["O", 0.7681, 0.0397, 0.8733], ["O", 0.6366, 0.4149, 0.065], ["O", 0.5089, 0.5413, 0.2058], ["Si", 0.3593, 0.2869, 0.3887], ["Si", 0.6177, 0.5019, 0.5836], ["Si", 0.4664, 0.6552, 0.7385], ["Y", 0.3181, 0.5019, 0.148], ["O", 0.1353, 0.0917, 0.2136], ["O", 0.5085, 0.706, 0.8609], ["O", 0.5683, 0.611, 0.6584], ["O", 0.0478, 0.398, 0.9236], ["N", 0.0517, 0.2797, 0.3477], ["O", 0.8504, 0.8898, 0.363], ["O", 0.9545, 0.2055, 0.5593], ["O", 0.201, 0.4127, 0.7682], ["O", 0.9851, 0.3748, 0.1427], ["O", 0.9337, 0.8581, 0.8012], ["Si", 0.7429, 0.119, 0.4215], ["Si", 0.3388, 0.8083, 0.0881], ["Si", 0.0805, 0.8202, 0.366], ["Si", 0.3138, 0.8639, 0.6801], ["O", 0.9295, 0.5619, 0.0217], ["O", 0.8096, 0.6177, 0.4213], ["O", 0.9372, 0.0614, 0.7141], ["O", 0.1917, 0.0926, 0.4268], ["N", 0.5978, 0.5323, 0.4334], ["O", 0.4477, 0.1819, 0.3915], ["O", 0.642, 0.1792, 0.4907], ["Si", 0.6748, 0.9409, 0.828], ["Si", 0.4811, 0.521, 0.3486], ["O", 0.885, 0.3877, 0.491], ["O", 0.4085, 0.834, 0.3184], ["Si", 0.1564, 0.1751, 0.3207], ["Y", 0.8809, 0.7047, 0.9291], ["Si", 0.8884, 0.4663, 0.6056], ["Si", 0.1871, 0.7519, 0.8752], ["O", 0.0016, 0.7122, 0.3854], ["O", 0.0779, 0.2281, 0.7795], ["O", 0.7524, 0.4888, 0.6231], ["O", 0.6312, 0.639, 0.0366]]}, "structure_after_r2scan": {"lattice_angstrom": [[11.745, 0.165, -0.093], [0.165, 11.743, -0.056], [-0.093, -0.056, 11.665]], "sites_fractional": [["Y", 0.5706, 0.8897, 0.285], ["Si", 0.5603, 0.7539, 0.9828], ["Si", 0.6949, 0.1449, 0.8176], ["Si", 0.0536, 0.4056, 0.2652], ["Si", 0.5216, 0.1118, 0.482], ["O", 0.4566, 0.1296, 0.6038], ["O", 0.9844, 0.5045, 0.3338], ["O", 0.2899, 0.7629, 0.9635], ["Si", 0.0694, 0.3622, 0.7952], ["O", 0.3039, 0.4838, 0.9688], ["O", 0.8869, 0.8928, 0.9979], ["O", 0.69, 0.0242, 0.0832], ["Si", 0.6304, 0.5377, 0.1306], ["O", 0.7176, 0.8688, 0.7154], ["O", 0.3063, 0.6965, 0.176], ["O", 0.1742, 0.4547, 0.2322], ["O", 0.3965, 0.7502, 0.6691], ["O", 0.2085, 0.7688, 0.3693], ["O", 0.2652, 0.2472, 0.2891], ["Si", 0.0073, 0.9222, 0.9207], ["O", 0.2101, 0.8252, 0.7588], ["Si", 0.9361, 0.2744, 0.4385], ["Si", 0.6944, 0.6108, 0.3542], ["Si", 0.7561, 0.1048, 0.176], ["O", 0.7459, 0.2316, 0.1289], ["O", 0.0903, 0.0035, 0.8465], ["Y", 0.384, 0.3317, 0.6706], ["N", 0.0376, 0.8733, 0.234], ["O", 0.7247, 0.544, 0.2315], ["Si", 0.9534, 0.4263, 0.0219], ["O", 0.8829, 0.8229, 0.5796], ["Si", 0.2635, 0.5154, 0.8422], ["Si", 0.8597, 0.1318, 0.6257], ["O", 0.3786, 0.611, 0.3669], ["O", 0.392, 0.1957, 0.7944], ["O", 0.5425, 0.3911, 0.6149], ["N", 0.5836, 0.0535, 0.7904], ["Si", 0.7568, 0.9083, 0.0414], ["O", 0.3088, 0.3262, 0.5057], ["Si", 0.329, 0.7328, 0.3155], ["O", 0.9681, 0.5694, 0.5623], ["Si", 0.9026, 0.9231, 0.4896], ["O", 0.6316, 0.7279, 0.3259], ["Si", 0.449, 0.0844, 0.7383], ["Si", 0.8446, 0.8054, 0.7093], ["N", 0.4784, 0.822, 0.0789], ["O", 0.8401, 0.6773, 0.7561], ["O", 0.6899, 0.0763, 0.2947], ["N", 0.0503, 0.9247, 0.4707], ["Si", 0.9455, 0.5986, 0.4273], ["Si", 0.1643, 0.9989, 0.5248], ["O", 0.8802, 0.0425, 0.1955], ["O", 0.2682, 0.9081, 0.5564], ["O", 0.4176, 0.3991, 0.3235], ["O", 0.1727, 0.6211, 0.8368], ["O", 0.7608, 0.1925, 0.7052], ["Si", 0.1233, 0.9642, 0.155], ["O", 0.551, 0.9852, 0.4439], ["O", 0.07, 0.7904, 0.9363], ["O", 0.3827, 0.965, 0.7439], ["O", 0.2513, 0.9087, 0.1349], ["O", 0.0574, 0.9874, 0.0384], ["O", 0.831, 0.2148, 0.3694], ["N", 0.672, 0.8432, 0.9406], ["O", 0.6686, 0.2451, 0.9102], ["O", 0.8423, 0.3589, 0.9757], ["O", 0.7856, 0.8435, 0.1652], ["O", 0.1504, 0.0707, 0.6424], ["Si", 0.7233, 0.314, 0.0184], ["Si", 0.8941, 0.9077, 0.2345], ["Si", 0.0684, 0.0939, 0.7483], ["N", 0.8171, 0.0415, 0.5176], ["O", 0.9646, 0.4119, 0.7147], ["O", 0.3761, 0.5413, 0.7618], ["O", 0.7704, 0.0353, 0.87], ["O", 0.6392, 0.4185, 0.0586], ["O", 0.5097, 0.5373, 0.2044], ["Si", 0.3577, 0.289, 0.3847], ["Si", 0.6183, 0.4968, 0.5841], ["Si", 0.4645, 0.6504, 0.7395], ["Y", 0.3155, 0.5013, 0.1485], ["O", 0.1307, 0.0866, 0.2202], ["O", 0.5072, 0.7014, 0.8624], ["O", 0.5662, 0.605, 0.6601], ["O", 0.0513, 0.398, 0.9274], ["N", 0.0518, 0.281, 0.3509], ["O", 0.8505, 0.8887, 0.3636], ["O", 0.9534, 0.2073, 0.5597], ["O", 0.2001, 0.4112, 0.7686], ["O", 0.9872, 0.3742, 0.1458], ["O", 0.9296, 0.864, 0.8033], ["Si", 0.7422, 0.1236, 0.4186], ["Si", 0.3377, 0.8072, 0.0878], ["Si", 0.0804, 0.8189, 0.3666], ["Si", 0.3153, 0.8638, 0.6802], ["O", 0.9272, 0.5599, 0.0248], ["O", 0.8104, 0.6226, 0.4231], ["O", 0.9398, 0.0626, 0.7121], ["O", 0.1941, 0.095, 0.4322], ["N", 0.6015, 0.5263, 0.4332], ["O", 0.4481, 0.1835, 0.3878], ["O", 0.6409, 0.1831, 0.4893], ["Si", 0.6742, 0.9399, 0.8249], ["Si", 0.4834, 0.5182, 0.3473], ["O", 0.8844, 0.3912, 0.4901], ["O", 0.4075, 0.8374, 0.3185], ["Si", 0.1561, 0.1742, 0.3237], ["Y", 0.8862, 0.7019, 0.9282], ["Si", 0.889, 0.4672, 0.6077], ["Si", 0.1875, 0.7535, 0.8723], ["O", 0.005, 0.7128, 0.3943], ["O", 0.0794, 0.2259, 0.7853], ["O", 0.7528, 0.4872, 0.6272], ["O", 0.632, 0.6425, 0.0412]]}, "run_times": ["r²SCAN and HSE06 on the channel's crystal in our DFT code (8 atoms): 9 s on 16 vCPUs (AMD EPYC).", "melt, quench and vibrations of the glass with PET-MAD, 6 runs (114 atoms): 2,465 to 4,131 s each on 4 vCPUs (AMD EPYC).", "r²SCAN relaxation of the glass in our DFT code, 6 runs (114 atoms): 252 to 622 s each on 16 vCPUs (Intel Xeon).", "levels of the glass in our DFT code, once with HSE06 and twice with dielectric-dependent PBE0, 6 runs (114 atoms): 255 to 846 s each on 16 vCPUs (Intel Xeon).", "melt and quench of the insulator on the channel with PET-MAD, 10 runs (235 atoms): 722 to 1,293 s each on 16 vCPUs (AMD EPYC, Intel Xeon).", "r²SCAN relaxation of the stack in our DFT code, 10 runs (235 atoms): 107 to 227 s each on 16 vCPUs (Intel Xeon)."]}